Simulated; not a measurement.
{"property": "energy of a planar fault", "host": "GaN", "host_structure": "zinc-blende", "fault": "shifted antiphase boundary on (1 1 0)", "series": ["The shifted antiphase boundary on (1 1 0) in zinc-blende crystals", "Planar faults in zinc-blende GaN"], "definition": "The energy is the excess over the perfect crystal, for each unit of the fault's area. The two elements change places across the boundary, and one side is shifted by 1/4[1 -1 2], so that as built no like atoms bond.", "method": "r²SCAN, with plane waves and PAW, in a periodic cell of 76 atoms with no vacuum, and two boundaries in its 61 Å. The learned potential PET-MAD relaxed 4 shaken starts, and 4 in cells doubled in the plane. r²SCAN relaxed the ideal structure, the potential's lowest and a shake of the best, with the atoms and the cell's third vector free. No atom was added or removed. The plane waves faded out smoothly about a cutoff of 510 eV, with Gaussian smearing of 0.01 eV, and energies are taken to zero width. It was relaxed on 9×6×1 k-points, and its energy is on 14×10×1. The DFT code's search for lower electronic states ran on each final structure, and included magnetic ones. HSE06, PBEsol and LDA repeated it as single points on r²SCAN's structures, at 480, 480 and 480 eV. The structures were scaled by 1.000 for PBEsol and 0.991 for LDA, which brings the pure host to that functional's own volume. HSE06 took the coarser mesh, and its energies add r²SCAN's change from that to the finer one. TASK gave band edges alone. There is no spin–orbit coupling, and no vibration or temperature. Neighbours are listed out to 2.38 Å, or to 1.22 times the nearest one's distance if that is more.", "known_errors": "Boundaries of this sort haven't been checked against measurements. Cells half as long again moved 14 faults' energies by 1.2 mJ/m² (0.5%) on average, and at most by 9 (2.5%). A search with about three times the starts changed none of 19 boundaries drawn at random.", "fault_energy_mJ_per_m2": {"r2SCAN": 1298, "HSE06": 1263, "PBEsol": 1257, "LDA": 1360}, "agreement": "The methods agree on the sign. They span 103, or 8% of their mean size.", "band_edges": {"about": "These are one-electron levels of the repeated cell, with no exciton. Each shift is from the perfect crystal's edge, aligned by the atoms' potentials midway between faults, and a narrowing over the gap means that the bands overlap. r²SCAN looked for the edges at the crystal's valleys and along lines of the plane's zone, and the other functionals took its best k-points, which are in the cell's first two reciprocal vectors. A share is a level's within 4 Å of a fault's middle, where 21% of the atoms lie. A level that the fault binds weakly or repels depends on the faults' spacing. A shift away from the gap comes from the repetition, and a lone fault has none. Against 12 measured falls of an exciton's energy at stacking faults, HSE06's narrowing had a median error of 23% (0.03 eV). It was within 15% for six of seven faults in 4H-SiC and 78% too large for the (4,1) fault, and 31 to 52% too small in GaN, ZnO and GaAs. Other boundaries' levels weren't checked. Cells half as long again moved five narrowings by 0.02 eV (14%) on average, and more than doubled 3C-SiC's, which is polar.", "HSE06": {"perfect_gap_eV": 3.017, "narrowing_eV": 0.135, "last_filled_level": {"shift_eV": 0.135, "share_near_a_fault": 0.9, "k_in_the_plane": [0.0, 0.0]}, "first_empty_level": {"shift_eV": 0.0, "share_near_a_fault": 0.21, "k_in_the_plane": [0.0, 0.0]}}, "r2SCAN": {"perfect_gap_eV": 2.183, "narrowing_eV": 0.145, "last_filled_level": {"shift_eV": 0.145, "share_near_a_fault": 0.9, "k_in_the_plane": [0.0, 0.0]}, "first_empty_level": {"shift_eV": 0.0, "share_near_a_fault": 0.21, "k_in_the_plane": [0.0, 0.0]}}, "TASK": {"perfect_gap_eV": 2.884, "narrowing_eV": 0.143, "last_filled_level": {"shift_eV": 0.154, "share_near_a_fault": 0.9, "k_in_the_plane": [0.0, 0.0]}, "first_empty_level": {"shift_eV": 0.011, "share_near_a_fault": 0.2, "k_in_the_plane": [0.0, 0.0]}}, "agreement_on_the_narrowing": "The methods agree on the sign. They span 0.01, or 7% of their mean size."}, "at_the_fault_r2SCAN": {"energy_for_each_cell_of_the_plane_meV": 1159.2, "area_of_that_cell_ang2": 14.31, "on_the_coarser_mesh_mJ_per_m2": 1298, "expansion_along_the_normal_ang": 0.261, "nearest_inequivalent_atoms": [{"element": "Ga", "height_ang": -4.11, "neighbours_ang": "3 N at 1.946, 1 N at 1.956", "bader_charge_e": 1.66}, {"element": "N", "height_ang": -4.1, "neighbours_ang": "3 Ga at 1.946, 1 Ga at 1.959", "bader_charge_e": -1.66}, {"element": "N", "height_ang": -2.53, "neighbours_ang": "1 Ga at 1.911, 2 Ga at 1.937, 1 Ga at 1.956", "bader_charge_e": -1.65}, {"element": "Ga", "height_ang": -2.5, "neighbours_ang": "1 N at 1.903, 2 N at 1.937, 1 N at 1.959", "bader_charge_e": 1.68}, {"element": "Ga", "height_ang": -1.01, "neighbours_ang": "1 N at 1.911, 2 N at 1.939, 1 N at 1.982", "bader_charge_e": 1.65}, {"element": "N", "height_ang": -0.97, "neighbours_ang": "1 Ga at 1.903, 2 Ga at 1.939, 1 Ga at 1.982", "bader_charge_e": -1.68}]}, "starts_on_the_coarser_mesh_r2SCAN": [{"start": "the ideal structure", "atoms": 76, "energy_mJ_per_m2": 1298, "sideways_move_from_the_ideal_ang": 0.15, "ended": "as the one given"}, {"start": "the potential's lowest", "atoms": 76, "energy_mJ_per_m2": 1298, "sideways_move_from_the_ideal_ang": 0.15}, {"start": "a shake of the best", "atoms": 76, "energy_mJ_per_m2": 1298, "sideways_move_from_the_ideal_ang": 0.15}], "perfect_crystal_r2SCAN": {"space_group": "F-43m (216)", "unstrained_cell_to_which_the_indices_refer": {"a_ang": 4.499, "b_ang": 4.499, "c_ang": 4.499, "alpha": 90.0, "beta": 90.0, "gamma": 90.0}, "bulk_modulus_at_fixed_shape_and_sites_GPa": 196, "unstrained_gap_eV": 2.18, "atoms": [{"element": "Ga", "neighbours_ang": "4 N at 1.948", "bader_charge_e": 1.66}, {"element": "N", "neighbours_ang": "4 Ga at 1.948", "bader_charge_e": -1.66}]}, "structure_r2SCAN": {"space_group": "Pmmn (59)", "cell_ang": [[3.181, 0.0, 0.0], [0.0, 4.499, 0.0], [0.0, 0.0, 60.96]], "atoms_ang": ["Ga 1.590 2.324 0.528", "N 0.000 3.449 0.528", "Ga 0.000 0.075 2.118", "N 1.590 1.200 2.118", "Ga 1.590 2.325 3.708", "N 0.000 3.449 3.709", "Ga 0.000 0.075 5.300", "N 1.590 1.200 5.299", "Ga 1.590 2.325 6.889", "N 0.000 3.450 6.891", "Ga 0.000 0.076 8.483", "N 1.590 1.200 8.479", "Ga 1.590 2.331 10.063", "N 0.000 3.451 10.073", "Ga 0.000 0.078 11.676", "N 1.590 1.183 11.647", "Ga 1.590 2.336 13.172", "N 0.000 3.446 13.207", "N 1.590 2.178 15.148", "Ga 0.000 3.287 15.183", "N 0.000 -0.059 16.707", "Ga 1.590 1.046 16.678", "N 1.590 2.172 18.282", "Ga 0.000 3.293 18.292", "N 0.000 -0.076 19.875", "Ga 1.590 1.049 19.872", "N 1.590 2.173 21.464", "Ga 0.000 3.298 21.466", "N 0.000 -0.075 23.056", "Ga 1.590 1.049 23.055", "N 1.590 2.174 24.646", "Ga 0.000 3.299 24.646", "N 0.000 -0.075 26.237", "Ga 1.590 1.050 26.236", "N 1.590 2.174 27.827", "Ga 0.000 3.299 27.827", "N 0.000 -0.075 29.417", "Ga 1.590 1.050 29.417", "N 1.590 2.174 31.008", "Ga 0.000 3.299 31.008", "N 0.000 -0.075 32.598", "Ga 1.590 1.050 32.599", "N 1.590 2.174 34.189", "Ga 0.000 3.299 34.188", "N 0.000 -0.075 35.779", "Ga 1.590 1.049 35.780", "N 1.590 2.173 37.371", "Ga 0.000 3.298 37.369", "N 0.000 -0.076 38.959", "Ga 1.590 1.049 38.963", "N 1.590 2.172 40.553", "Ga 0.000 3.293 40.543", "N 0.000 -0.059 42.128", "Ga 1.590 1.046 42.157", "N 1.590 2.178 43.687", "Ga 0.000 3.287 43.652", "Ga 1.590 2.336 45.663", "N 0.000 3.446 45.628", "Ga 0.000 0.078 47.158", "N 1.590 1.183 47.187", "Ga 1.590 2.331 48.772", "N 0.000 3.451 48.762", "Ga 0.000 0.076 50.352", "N 1.590 1.200 50.355", "Ga 1.590 2.325 51.946", "N 0.000 3.450 51.944", "Ga 0.000 0.075 53.535", "N 1.590 1.200 53.536", "Ga 1.590 2.325 55.126", "N 0.000 3.449 55.126", "Ga 0.000 0.075 56.716", "N 1.590 1.200 56.717", "Ga 1.590 2.324 58.307", "N 0.000 3.449 58.307", "Ga 0.000 0.075 59.897", "N 1.590 1.200 59.897"]}, "run_times": ["r²SCAN relaxation of the perfect crystal, in the DFT code (2 atoms): 8 s on 8 vCPUs (AMD EPYC).", "a search of a boundary's structures on the learned potential PET-MAD (76 atoms): 61 s on 16 vCPUs (AMD EPYC).", "r²SCAN relaxation of a fault, with single points of it and of the perfect crystal, in the DFT code, in which at least one calculation stopped for want of memory (76 atoms): 2,448 s on 16 vCPUs (Intel Xeon).", "HSE06 single points on r²SCAN's structures, in the DFT code (76 atoms): 2,169 s on 32 vCPUs (Intel Xeon).", "PBEsol search for the perfect crystal's volume, in the DFT code (2 atoms): 4 s on 8 vCPUs (AMD EPYC).", "PBEsol single points on r²SCAN's structures, in the DFT code, 2 runs (76 atoms): 148 to 176 s each on 16 vCPUs (AMD EPYC, Intel Xeon).", "LDA search for the perfect crystal's volume, in the DFT code (2 atoms): 5 s on 8 vCPUs (AMD EPYC).", "LDA single points on r²SCAN's structures, in the DFT code, 2 runs (76 atoms): 131 to 137 s each on 16 vCPUs (AMD EPYC 9755, Intel Xeon).", "TASK single points on r²SCAN's structures, in the DFT code (76 atoms): 92 s on 32 vCPUs (Intel Xeon).", "TASK single points on r²SCAN's structures, in the DFT code (76 atoms): 778 s on 16 vCPUs (Intel Xeon)."]}